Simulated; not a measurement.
{"formula": "Eu2BN2Br", "space_group": "R-3m", "property": "magnetic ground state among collinear orders", "method": {"name": "r²SCAN", "program": "dft", "known_error": "On compounds whose moments are Eu's in our tests, it told rightly whether a magnet has a net moment or is an antiferromagnet in 40 of 65, gave a net moment to 25 of the 51 antiferromagnets, and gave moments to all 6 that have no magnetic order. Its competing phases and elements may have used one too. Put on one zero, their energies agreed within 0.13 meV per atom in nine of ten, but about one magnetic run in fifty ended in another state."}, "notes": ["The moments are spins alone, and a site's is that within a sphere whose radius is about 0.4 of its atom's shortest bond.", "r²SCAN can make the volume of a compound of divalent Eu 5% too small.", "r²SCAN puts europium's filled 4f states too high, so the real gap may be much wider than r²SCAN's."], "caution": "Some of these results are doubtful; see the notes after them.", "structure": {"cell": {"a": 4.025, "c": 26.604}, "sites": [["Eu", "6c", 0, 0, 0.2513], ["B", "3a", 0, 0, 0], ["N", "6c", 0, 0, 0.0505], ["Br", "3b", 0, 0, 0.5]], "relaxed_in": "r²SCAN", "starting_structure": "a calculated one from the Materials Project"}, "values": {"magnetic_order": "ferromagnetic", "kind_of_order_is_decided_in_this_method": false, "net_moment_μB_per_formula_unit": 14.0, "magnetisation_T": 1.31, "site_moments_μB": {"Eu": 6.7, "N": -0.03}, "list_of_orders": [{"order": "spins opposed in none of the Eu–Eu pairs at 4.03 Å, none at 4.95 Å, all at 5.07 Å and all at 6.47 Å", "energy_meV_per_magnetic_atom": -0.1}, {"order": "parallel spins", "energy_meV_per_magnetic_atom": 0}, {"order": "spins opposed in none of the Eu–Eu pairs at 4.03 Å, all at 4.95 Å, all at 5.07 Å and all at 6.47 Å", "energy_meV_per_magnetic_atom": 1.8}, {"order": "spins opposed in none of the Eu–Eu pairs at 4.03 Å, all at 4.95 Å, none at 5.07 Å and none at 6.47 Å", "energy_meV_per_magnetic_atom": 2.0}]}, "ground_state": {"method": "r²SCAN", "program": "dft", "energy_above_hull_meV_per_atom": 0}, "notes_on_the_results": {"notes": ["By their coarse meshes of k-points, the list's energies can be several meV off.", "The magnetic order is undecided, since the lowest states are too close to rank with confidence. One of them has opposed spins and no net moment, and the values are for another. The pairs that Br bridges at over 140° are Eu–Br–Eu at 6.47 Å (180°).", "This is the lowest state found from nine collinear starts. The list's distances and energies, per Eu, are from rougher runs with fewer k-points, on the structure relaxed from parallel spins. With the full k-points, and relaxed only where that promised a gain, the best other state lies within 0.1 meV per Eu of it. The gap depends on the order: in r²SCAN and on the same k-points, another state, with opposed spins and no net moment, has a gap that is 0.10 eV wider. The list leaves out further states, from +6.3 up."]}}